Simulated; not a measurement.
{"formula": "MnCoSb", "space_group": "Fm-3m", "property": "surface energy and work function", "of": {"face": "(1 0 0)", "terminations": ["Sb, with 4 Co at 1.58 Å beneath it as cut", "Sb, with Mn4Sb2 at 0.09 Å and 4 Co at 1.59 Å beneath it as cut"]}, "method": {"name": "r²SCAN on a slab", "program": "dft", "known_error": "In our r²SCAN tests on four faces of Fe and Ni, work functions were 0.25 to 1.0 eV too low, and Fe's mean surface energy matched measurement; other magnets' are untested."}, "notes": ["The slab was started in the crystal's magnetic order, and no other was tried at the face.", "The surface stress is rough: in our test on one face of a metal, it went from 0.8 to 1.9 N/m with the mesh and the thickness.", "The moments are sizes, for each element's outermost atoms, however deep those lie. Each is within a sphere whose radius is about 0.4 of its atom's shortest bond, so a change in that bond at the face changes the value by that alone.", "The cut isn't flat, but goes round some atoms.", "The cut breaks 17.6 Mn–Sb (2.83 to 2.92 Å), 11.7 Mn–Co (2.55 Å) and 5.9 Co–Sb (2.58 Å) bonds per nm², for the two new faces together.", "The slab's two sides differ, so its energy and stress are their means, and any pair of numbers is in the order of the terminations.", "The slab is bare and stoichiometric. A learned potential (PET-OMat) chose its cut and starting positions, from which r²SCAN relaxed it, with its middle held. A reconstruction may have been missed, and no other thickness was tried.", "The values leave out spin–orbit coupling.", "The remaining notes are on the crystal's structure and ground state.", "r²SCAN can give a metal moments that are too large, or that the real one lacks, and can choose the wrong order.", "r²SCAN's large moments on Mn made several metals' volumes over 5% too large in our tests."], "structure": {"cell": {"a": 11.673}, "sites": [["Mn", "4a", 0, 0, 0], ["Mn", "4b", 0.5, 0.5, 0.5], ["Mn", "24d", 0, 0.25, 0.25], ["Co", "32f", 0.1222, 0.1222, 0.1222], ["Sb", "8c", 0.25, 0.25, 0.25], ["Sb", "24e", 0.2579, 0, 0]], "relaxed_in": "r²SCAN", "starting_structure": "a calculated one from the Open Quantum Materials Database", "slab": {"atoms": 48, "thickness_A": 11.7, "surface_cell": {"a": 8.25, "b": 8.25, "gamma": 90.0}}}, "values": {"mean_surface_energy_J_per_m2": 1.36, "work_function_eV": [4.5, 4.07], "mean_tensile_surface_stress_averaged_over_directions_N_per_m": 1.2, "outer_atoms_move_out_from_slab_middle_A": [{"Sb": 0.05}, {"Sb": 0.1}], "moment_within_spheres_of_topmost_atoms_μB": [{"Co": 1.44, "Mn": {"least": 3.3, "greatest": 4.07}}, {"Co": 1.0, "Mn": 4.03}], "their_moment_within_spheres_in_the_crystal_μB": [{"Co": 0.88, "Mn": {"least": 3.27, "greatest": 3.91}}, {"Co": 0.88, "Mn": 3.81}]}, "ground_state": {"method": "r²SCAN", "program": "dft", "energy_above_hull_meV_per_atom": 0, "magnetic_order": "ferrimagnetic"}, "notes_on_the_results": {"notes": ["Another cut of this face gives 1.33 J/m², as the mean of its two sides."]}, "run_times": {"this_property": ["The learned potential PET-OMat, first guess at the structure, which DFT may not use (24 atoms): 11 s on 4 vCPUs (Intel Xeon).", "The learned potential PET-OMat, screening and relaxations of candidate slabs, 3 runs (at most 96 atoms): from 75 s to 2.8 min (both of those: 1 face) on 16 vCPUs, summing to 6.0 min.", "r²SCAN relaxation in a fixed cell, 5 runs (spin-polarised, cell with vacuum): from 1.8 min (48 atoms, 25 k-points, 5 steps) to 7.6 min (72 atoms, 20 k-points, 6 steps) on 16 vCPUs (AMD EPYC), summing to 22 min.", "r²SCAN single point, 8 runs (spin-polarised): from 2.0 min (24 atoms, 490 k-points) to 4.5 min (72 atoms, 35 k-points, cell with vacuum) on 16 vCPUs (AMD EPYC), summing to 24 min.", "Together these used 14 vCPU-hours.", "These runs were for 5 cuts of its faces together."]}}